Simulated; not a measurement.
{"formula": "ZnGa2Cl6", "space_group": "C2/c", "property": "electric field gradients and quadrupole couplings", "method": {"name": "r²SCAN+rVV10", "program": "dft", "known_error": "In our tests on 74 crystals, 83 quadrupole couplings of various elements lay typically 10% from the measured ones, and within 25% four times in five, though small ones can be far off."}, "notes": ["The gradients are for atoms at rest. Vzz is the tensor's principal value of largest size. A coupling is the size of eQVzz/h, for the isotope's tabulated quadrupole moment Q (Stone, IAEA, INDC(NDS)-0833, 2021). A site's number counts its element's sites in the structure's order.", "The remaining notes are on the crystal's structure and ground state.", "The gap of a halide in r²SCAN+rVV10 is typically 25 to 35% too narrow, by our tests."], "caution": "Some of these results are doubtful; see the notes after them.", "values": {"sites": {"Zn": {"Vzz_1e21_V_per_m2": -3.13, "asymmetry": 0.99, "isotope": "67Zn", "quadrupole_coupling_size_MHz": 9.23, "highest_NQR_line_MHz": 2.45}, "Ga": {"Vzz_1e21_V_per_m2": -12.6, "asymmetry": 0.55, "isotope": "69Ga", "quadrupole_coupling_size_MHz": 52.1, "highest_NQR_line_MHz": 27.3}, "Cl1": {"Vzz_1e21_V_per_m2": -11.0, "asymmetry": 0.29, "Vzz_axis": "at 89° to its shortest bond (to Zn)", "isotope": "35Cl", "quadrupole_coupling_size_MHz": 21.7, "highest_NQR_line_MHz": 11.0}, "Cl2": {"Vzz_1e21_V_per_m2": -14.7, "asymmetry": 0.61, "Vzz_axis": "at 89° to its shortest bond (to Ga)", "isotope": "35Cl", "quadrupole_coupling_size_MHz": 29.1, "highest_NQR_line_MHz": 15.4}, "Cl3": {"Vzz_1e21_V_per_m2": 18.5, "asymmetry": 0.06, "Vzz_axis": "towards a neighbouring Ga", "isotope": "35Cl", "quadrupole_coupling_size_MHz": 36.5, "highest_NQR_line_MHz": 18.2}}}, "structure": {"cell": {"a": 13.966, "b": 11.16, "c": 6.182, "beta": 103.27}, "sites": [["Zn", "4e", 0, 0.0096, 0.25], ["Ga", "8f", 0.0876, 0.4169, 0.2662], ["Cl", "8f", 0.0944, 0.0984, 0.5603], ["Cl", "8f", 0.1674, 0.4247, 0.6368], ["Cl", "8f", 0.1441, 0.2657, 0.1201]], "relaxed_in": "r²SCAN+rVV10", "starting_structure": "a calculated one from the Alexandria database"}, "ground_state": {"method": "r²SCAN+rVV10", "program": "dft", "energy_above_hull_meV_per_atom": 36, "magnetic_order": "none"}, "notes_on_the_results": {"notes": ["By Löwdin's projections, Cl1's p orbital along the axis of Vzz holds 1.97 electrons, and the two across it 1.83 each on average; Cl2's p orbital along the axis of Vzz holds 1.92 electrons, and the two across it 1.67 each on average; Cl3's p orbital along the axis of Vzz holds 1.60 electrons, and the two across it 1.90 each on average. These counts move charge from anions to cations, so they compare only between sites with like neighbours, and to about 0.03 electron. In our tests such counts followed large changes of a gradient, but not always those of about 10%.", "Where the asymmetry is near 1, Vzz's sign and axis say little.", "The remaining notes are on the crystal's structure and ground state.", "The crystal's relaxation moved far from the starting structure."]}, "run_times": {"this_property": ["r²SCAN+rVV10 single point with electric field gradients (18 atoms, 90 k-points): 15 s on 16 vCPUs (Intel Xeon).", "r²SCAN+rVV10 single point (18 atoms, 90 k-points): 20 s on 16 vCPUs (Intel Xeon).", "Together these used 9.3 vCPU-minutes."]}}